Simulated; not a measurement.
{"material": "amorphous Si₆₃Y₃₇ oxynitride with 32% N", "nominal_atomic_percent": {"N": 19.52, "O": 41.49, "Si": 24.56, "Y": 14.43}, "how_its_cells_were_made": "The learned potential PET-MAD-S 1.6 cooled 6 melts of about 100 atoms (starting temperature 3800 to 4300 K) at 83 to 94 K/ps, with its pressure corrected to DFT's, to 45% of their starting temperature, and then to 300 K in a few ps. VASP, in r²SCAN+rVV10 without spin, then relaxed each glass's atoms and volume at 0 K. Springs kept the hot anions from pairing. So fast a quench leaves more disorder than a real glass has, and the composition may really crystallise or unmix.", "cell": "Number 3 of 6. One cell's values scatter about the glass's.", "atoms_in_the_cell": {"N": 20, "O": 41, "Si": 25, "Y": 14}, "structure": {"method": "A learned potential's quench, last relaxed in r²SCAN+rVV10 by our DFT code.", "cubic_cell_side_angstrom": 10.879, "positions_angstrom": {"N": [[6.34, 6.05, 6.82], [8.97, 10.06, 4.68], [10.44, 8.06, 9.65], [4.5, 4.94, 8.91], [4.12, 6.06, 0.74], [2.57, 7.86, 1.9], [7.33, 10.38, 0.75], [0.85, 1.33, 0.03], [4.7, 6.67, 3.18], [2.35, 3.88, 7.45], [6.88, 8.22, 5.52], [9.04, 7.04, 7.13], [10.48, 2.94, 8.84], [8.96, 2.04, 4.15], [9.87, 3.87, 2.79], [7.47, 8.4, 2.89], [6.19, 2.1, 1.28], [9.85, 4.35, 5.74], [1.3, 8.83, 7.57], [1.92, 10.62, 1.81]], "O": [[4.55, 0.14, 5.98], [2.57, 8.02, 5.32], [7.55, 7.88, 0.31], [4.72, 10.24, 9.13], [0.03, 5.6, 8.56], [4.26, 8.44, 7.36], [3.78, 2.49, 9.63], [9.8, 0.44, 9.1], [1.89, 4.32, 9.96], [6.75, 3.6, 8.18], [8.88, 1.68, 1.31], [7.16, 1.08, 5.91], [6.23, 10.35, 4.14], [10.64, 4.72, 0.2], [3.39, 9.84, 3.64], [3.64, 1.85, 1.95], [3.08, 5.46, 5.43], [7.49, 4.31, 4.23], [1.44, 1.17, 8.26], [2.51, 2.87, 5.05], [1.47, 0.3, 5.63], [5.2, 8.75, 1.33], [4.84, 3.76, 6.4], [8.48, 5.72, 1.37], [5.04, 4.01, 2.64], [7.45, 1.64, 9.99], [0.46, 6.68, 5.79], [9.65, 1.15, 6.52], [5.08, 7.59, 9.69], [0.79, 8.8, 3.54], [6.41, 5.45, 10.64], [8.6, 6.09, 9.58], [0.15, 1.27, 2.65], [10.21, 9.96, 1.13], [0.02, 6.38, 2.11], [2.5, 4.99, 2.46], [2.13, 7.19, 9.5], [9.15, 6.72, 4.4], [2.0, 9.81, 9.87], [5.18, 1.81, 4.02], [6.88, 8.58, 8.21]], "Si": [[4.09, 5.25, 2.36], [9.79, 6.81, 8.69], [4.22, 7.55, 1.78], [3.25, 3.97, 6.01], [9.81, 6.08, 5.79], [8.73, 0.78, 5.24], [2.17, 9.26, 2.7], [7.43, 1.15, 0.72], [7.78, 6.3, 0.04], [5.08, 2.38, 2.47], [5.25, 8.81, 8.61], [9.97, 5.08, 1.67], [8.98, 3.78, 4.39], [3.1, 3.81, 8.93], [1.19, 8.56, 9.22], [0.44, 0.31, 1.29], [0.24, 1.39, 9.37], [7.49, 9.27, 4.37], [0.25, 4.29, 9.53], [4.92, 6.08, 10.13], [5.76, 0.72, 5.1], [7.29, 7.44, 6.98], [6.82, 8.97, 1.43], [9.67, 2.17, 2.63], [5.73, 4.66, 7.46]], "Y": [[2.84, 10.49, 7.58], [3.06, 0.57, 0.02], [0.71, 2.42, 6.5], [2.54, 1.05, 3.76], [1.79, 6.51, 3.97], [8.45, 2.15, 8.1], [4.55, 8.74, 5.14], [6.82, 6.27, 4.2], [9.74, 8.27, 2.64], [8.93, 9.69, 10.13], [1.73, 6.21, 0.53], [2.36, 6.83, 7.18], [5.84, 3.14, 10.18], [0.33, 9.31, 5.7]]}}, "density": {"method": "The volume that VASP's r²SCAN+rVV10 gave after the learned potential's quench.", "known_error": "It was 4% from the measured density (root mean square) in 45 oxide glasses and dense films.", "g_per_cm3": 3.72}, "thermal_conductivity": {"method": "Calculated by the harmonic theory of Allen and Feldman, in r²SCAN+rVV10 without spin, by our plane-wave PAW DFT code. That relaxed the cell's atoms again at its volume, to 0.003 eV/Å, and found its force constants by perturbation theory, at 500 eV and Γ. They were interpolated to 4×4×4 wavevectors, with the long-ranged forces of the Born charges. A mode's diffusivity sums its couplings to the others by the heat flux, and we gave that sum's delta function a Gaussian's standard deviation of 1.4 meV, which is four spacings of the lower half of the modes. The modes have Bose–Einstein statistics, and the structure is frozen at every temperature. Anharmonicity, the long free paths of sound waves, any electrons' heat and a film's interfaces are left out.", "known_error": "It usually reads low, and it failed its check on films. For about 55 bulk oxide glasses at room temperature, it gave a median 0.8 of the measured value, and 0.65 to 1.1 for eight in ten. About a quarter of those were measured as diffusivities, which we multiplied by our own heat capacities. For 19 oxide and nitride films the median was 0.8 too, but that range was 0.5 to 1.6, and it predicted the changes between one laboratory's films no better than assuming none. In–Zn and In–Ga–Zn oxides read 0.45 to 0.75, and no oxide of Hf or Zr could be checked. Other temperatures are nearly unchecked, and the cold values can be much lower still, as Si₃N₄'s was at 100 K.", "at_300_k_w_per_m_k": 0.834, "along_x_y_and_z_at_300_k_w_per_m_k": [0.822, 0.866, 0.815], "by_temperature_w_per_m_k": {"100 K": 0.393, "150 K": 0.56, "200 K": 0.681, "250 K": 0.769, "300 K": 0.834, "400 K": 0.922, "500 K": 0.974, "600 K": 1.01}}, "dielectric_response": {"method": "Perturbation theory in r²SCAN+rVV10 by our DFT code, on a shifted 2×2×2 mesh, with the ions' part from the harmonic modes at Γ. One soft mode can dominate that part in a cell.", "known_error": "These weren't themselves checked against measurements. In 356 oxide cells both constants were a median 2% above those of a method in VASP, whose static constant erred by about 25% against measured oxides. That one was 1.6 to 1.8 times too high for five of nine films with much La or Zr, and only 0.4 to 0.6 of the four highest measured constants, those of Nb₂O₅, SrTa₂O₆, LaLuO₃ and a bismuth borate.", "electronic_dielectric_constant": 3.45, "static_dielectric_constant": 10.4, "mean_born_charges_e": {"N": -2.39, "O": -2.05, "Si": 3.24, "Y": 3.63}}, "run_times": ["r²SCAN+rVV10 relaxation, perturbation theory with a field and Allen–Feldman sums in our DFT code (100 atoms): 567 s on 16 vCPUs (AMD EPYC)."]}